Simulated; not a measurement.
{"material": "amorphous SiO₂/largely crystalline HfO₂ with an oxide layer of Po, at 3.6×10¹⁴ cations/cm²", "family": "thinner and thicker dipole layers between amorphous silica and largely crystalline hafnia", "design": {"dopant": "Po", "codopant": null, "share": 50, "cations": 4}, "added_cations_1e14_per_cm2": {"Po": 3.63}, "method": "Learned potentials made this structure. NEP89 quenched the two films, and PET-MAD relaxed them, and then, with every mass set to 25 u, melted the middle of the stack at 5000 K, held it at 3200 K for 4.5 ps, cooled it to 1400 K in 9 ps and then to 100 K, and relaxed it. r²SCAN at 500 eV (PAW, Γ point, dipole correction) then relaxed it for up to 12 steps, towards 0.12 eV/Å. Atoms tagged 0 stayed where the potentials put them, and those tagged 2 moved as one body. The undoped stacks' and crystalline oxides' values were calculated beforehand in the DFT code, with the same PAW files. A threshold shift is the vacuum step of a blank, which is the same stack with a layer of HfO₂, less this stack's. The blank's layer has as many cations as this one. What HSE06 adds to the blank is taken from a blank with eight. No cell was tested for whether bonds still join the silica to the hafnia.", "check_against_measurements": "At this dose the method failed its check. With La, Al and Y, mean shifts from the blank were 0.165 V off, where predicting no shift gives 0.166, though the three came out in the measured order. From the stack with no layer, which wasn't the check's zero, they were 0.05 V off. The measured values were interpolated or scaled from other doses, and the other elements and quantities are unchecked at this one. No measured shift was compared for Po.", "limits": "There is no silicon channel, gate metal or fixed charge, and the layer was put at the interface by hand. The potentials have no explicit long-range electrostatics. PET-MAD's energies favour large dipoles more than r²SCAN's do, so it probably exaggerates differences between layers. The slab's free faces can set its gap. The melt's height is fixed by an assumed volume for each oxide, which the added thickness mostly repeats.", "note": "This is one small glass. Its step scatters from glass to glass by 0.6 to 1.2 V, depending on the layer, so only the mean of many is a prediction. A state's shares are as the DFT code divides it among the atoms, and another division would give other shares.", "zero_of_the_shifts": "The blank only adds HfO₂ to HfO₂, which should shift nothing, yet its vacuum step lies 0.21 ± 0.05 V from that of the stack with no layer, for an unknown cause. So the zero of these shifts is unsure by about that much, and those from the blank were mostly more negative than the measured ones.", "threshold_shift_of_all_cells_V": {"mean": -0.795, "standard_error": 0.072, "cells": 125, "mean_from_the_stack_with_no_layer": -0.567}, "r2SCAN": {"vacuum_step_hafnia_less_silica_eV": -1.193, "slab_gap_eV": 3.301, "highest_filled_state_shares": {"O": 0.91, "Si": 0.01, "Hf": 0.04, "Po": 0.05}, "lowest_empty_state_shares": {"O": 0.48, "Si": 0.02, "Hf": 0.02, "Po": 0.48}, "threshold_shift_V": 0.533, "largest_force_left_eV_per_angstrom": 0.08, "dopants": {"Po": {"effective_coordination_number": 3.99, "oxygen_bond_angstrom": 2.113, "share_of_its_oxygens_on_Si": 0.62, "share_of_its_oxygens_on_Hf": 0.44}}, "Si_O_Si_bridges": 41, "oxygens_on_one_Si": 14, "O_O_bonds": 0}, "structure_from_the_learned_potentials": {"cell_angstrom": [10.5, 10.5, 28.0], "elements": "O O Si O O Si O O O O Si Si O Si O O Si Si Si O Si O O O Si Si O O O O Si Si O O O O Si O O O O O Si O Si Si O Si O O O O Si O O O O O O O O Si O Si Si Si O O Si O O O O O Hf O O O O O O Hf Hf Hf Hf O Hf Hf O O O O O O O Hf O Hf O O O O O O Hf O Hf Hf O O Hf O Hf O O O O O Hf Hf Hf O O Hf O O O Hf O O O Hf Hf O O Hf O O O O Hf Hf O O O O O Po O O Po Po O Po O O", "tags": "100111001101111001110010100101000110100000010100001100010110011111110101211221212111122111112222212112211222112221221111111122221112212212112222111111111111", "positions_angstrom": [[9.754, 6.677, 11.767], [4.109, 6.675, 7.437], [1.584, 4.051, 7.96], [8.969, 9.1, 12.103], [7.213, 3.458, 16.862], [1.963, 4.008, 11.242], [2.352, 7.379, 5.684], [8.678, 5.124, 7.577], [4.72, 0.992, 10.377], [8.828, 3.347, 9.662], [1.629, 8.667, 6.404], [10.0, 5.294, 12.614], [2.01, 0.329, 13.314], [1.823, 9.188, 9.481], [6.681, 7.763, 11.531], [1.655, 8.47, 8.031], [7.398, 9.168, 8.493], [1.238, 1.766, 13.241], [7.479, 9.16, 11.437], [5.051, 2.62, 15.318], [3.836, 0.393, 6.262], [2.869, 3.189, 7.492], [0.34, 9.768, 15.148], [0.127, 3.354, 7.796], [5.66, 1.406, 14.424], [7.943, 5.652, 6.213], [7.91, 9.407, 5.393], [0.655, 8.609, 10.441], [6.96, 10.434, 7.573], [10.153, 1.401, 13.082], [5.672, 6.67, 7.857], [6.789, 10.482, 5.952], [5.194, 10.15, 5.712], [1.96, 0.356, 9.482], [2.864, 8.796, 14.61], [5.534, 3.272, 6.618], [10.314, 8.196, 11.798], [0.074, 8.82, 5.916], [6.182, 8.06, 8.552], [6.534, 6.389, 6.526], [7.602, 4.289, 5.341], [2.514, 9.981, 6.01], [3.943, 3.288, 6.263], [3.482, 9.117, 9.786], [9.007, 8.393, 6.119], [1.502, 9.476, 14.04], [3.984, 0.674, 7.868], [2.973, 6.073, 6.431], [8.116, 2.613, 7.244], [3.692, 1.853, 5.508], [3.488, 4.521, 11.664], [1.771, 4.175, 9.634], [9.042, 3.619, 8.092], [3.614, 4.779, 5.609], [7.008, 1.477, 5.308], [6.796, 5.868, 15.761], [8.846, 6.849, 5.566], [4.147, 6.397, 14.361], [9.745, 5.504, 14.198], [8.65, 8.45, 7.717], [5.913, 5.393, 8.825], [3.635, 0.252, 9.405], [5.82, 4.785, 12.888], [3.063, 7.308, 15.206], [5.818, 1.271, 11.567], [8.009, 3.639, 11.018], [1.015, 4.94, 12.162], [6.89, 2.459, 11.2], [7.038, 2.917, 6.078], [7.811, 9.645, 9.93], [1.665, 5.462, 7.182], [6.615, 10.412, 12.011], [0.558, 6.09, 22.686], [9.415, 2.55, 18.921], [2.827, 4.442, 18.487], [8.199, 7.831, 20.677], [5.478, 0.836, 20.872], [9.457, 2.405, 15.492], [8.243, 2.58, 22.631], [4.122, 9.472, 18.862], [0.553, 2.59, 22.691], [5.133, 9.746, 16.967], [2.717, 7.924, 18.594], [0.515, 6.232, 16.788], [5.528, 6.237, 17.232], [0.551, 9.593, 22.692], [6.951, 4.331, 22.259], [8.177, 7.615, 18.536], [3.918, 0.934, 17.115], [9.476, 7.726, 17.035], [9.467, 4.661, 16.742], [9.372, 6.004, 19.068], [8.199, 4.329, 20.673], [8.243, 9.576, 22.637], [5.478, 4.336, 20.869], [1.701, 7.841, 22.263], [0.228, 0.838, 20.875], [2.552, 0.952, 18.578], [2.948, 7.847, 20.676], [4.081, 2.616, 19.063], [8.94, 0.274, 16.83], [8.198, 0.828, 20.679], [5.478, 7.839, 20.871], [6.833, 2.659, 19.016], [5.394, 2.524, 17.483], [0.226, 7.841, 20.876], [4.363, 2.586, 21.158], [6.949, 7.831, 22.262], [1.779, 2.516, 11.883], [6.923, 5.88, 18.59], [1.699, 0.841, 22.266], [8.248, 6.075, 22.632], [9.614, 2.585, 21.16], [4.485, 4.435, 17.221], [5.802, 2.584, 22.686], [2.994, 9.592, 22.636], [1.71, 6.467, 15.193], [1.489, 9.664, 18.921], [8.208, 4.228, 18.542], [0.107, 9.584, 17.319], [0.713, 2.752, 16.466], [6.38, 0.596, 17.667], [1.637, 2.766, 18.508], [8.122, 1.007, 18.576], [2.949, 4.339, 20.673], [2.999, 6.091, 22.627], [2.996, 2.594, 22.634], [9.616, 6.085, 21.16], [3.963, 7.65, 16.63], [1.134, 0.863, 17.049], [1.594, 6.137, 18.559], [9.612, 9.588, 21.163], [6.948, 0.831, 22.263], [4.126, 6.268, 18.994], [5.805, 6.084, 22.683], [4.366, 6.088, 21.154], [1.694, 4.465, 16.728], [0.228, 4.336, 20.875], [9.127, 9.565, 19.006], [1.469, 8.111, 17.007], [1.704, 4.338, 22.261], [4.362, 9.588, 21.161], [5.801, 9.584, 22.689], [2.949, 0.845, 20.679], [0.862, 8.43, 12.983], [5.517, 10.438, 15.09], [4.99, 1.662, 12.924], [8.936, 0.625, 14.613], [1.554, 2.594, 14.615], [7.234, 1.822, 14.216], [8.062, 4.328, 15.121], [4.073, 4.387, 13.768], [7.414, 5.143, 10.869], [5.655, 5.996, 10.963], [9.076, 3.971, 12.204], [6.436, 8.214, 17.552]]}, "structure_after_r2SCAN": {"cell_angstrom": [10.5, 10.5, 28.0], "elements": "O O Si O O Si O O O O Si Si O Si O O Si Si Si O Si O O O Si Si O O O O Si Si O O O O Si O O O O O Si O Si Si O Si O O O O Si O O O O O O O O Si O Si Si Si O O Si O O O O O Hf O O O O O O Hf Hf Hf Hf O Hf Hf O O O O O O O Hf O Hf O O O O O O Hf O Hf Hf O O Hf O Hf O O O O O Hf Hf Hf O O Hf O O O Hf O O O Hf Hf O O Hf O O O O Hf Hf O O O O O Po O O Po Po O Po O O", "tags": "100111001101111001110010100101000110100000010100001100010110011111110101211221212111122111112222212112211222112221221111111122221112212212112222111111111111", "positions_angstrom": [[9.815, 6.679, 11.594], [4.109, 6.675, 7.437], [1.584, 4.051, 7.96], [9.002, 9.088, 12.106], [7.369, 3.532, 16.631], [2.054, 4.063, 11.176], [2.352, 7.379, 5.684], [8.678, 5.124, 7.577], [4.779, 0.982, 10.307], [8.888, 3.348, 9.658], [1.629, 8.667, 6.404], [10.075, 5.348, 12.51], [2.079, 0.309, 13.0], [1.822, 9.234, 9.451], [6.705, 7.784, 11.524], [1.655, 8.47, 8.031], [7.398, 9.168, 8.493], [1.344, 1.765, 13.023], [7.515, 9.167, 11.428], [5.19, 2.734, 15.128], [3.836, 0.393, 6.262], [2.869, 3.189, 7.492], [0.458, 9.866, 14.915], [0.127, 3.354, 7.796], [5.791, 1.506, 14.247], [7.943, 5.652, 6.213], [7.91, 9.407, 5.393], [0.614, 8.694, 10.368], [6.96, 10.434, 7.573], [10.255, 1.445, 12.871], [5.672, 6.67, 7.857], [6.789, 10.482, 5.952], [5.194, 10.15, 5.712], [1.977, 0.393, 9.457], [2.993, 8.879, 14.375], [5.534, 3.272, 6.618], [10.337, 8.205, 11.716], [0.074, 8.82, 5.916], [6.182, 8.06, 8.552], [6.534, 6.389, 6.526], [7.602, 4.289, 5.341], [2.514, 9.981, 6.01], [3.943, 3.288, 6.263], [3.471, 9.129, 9.785], [9.007, 8.393, 6.119], [1.601, 9.501, 13.816], [3.984, 0.674, 7.868], [2.973, 6.073, 6.431], [8.116, 2.613, 7.244], [3.692, 1.853, 5.508], [3.556, 4.584, 11.638], [1.815, 4.265, 9.593], [9.042, 3.619, 8.092], [3.614, 4.779, 5.609], [7.008, 1.477, 5.308], [6.916, 5.95, 15.515], [8.846, 6.849, 5.566], [4.306, 6.496, 14.122], [9.834, 5.648, 14.073], [8.65, 8.45, 7.717], [5.913, 5.393, 8.825], [3.645, 0.253, 9.394], [5.892, 4.759, 12.815], [3.225, 7.403, 14.981], [5.875, 1.292, 11.477], [8.055, 3.67, 10.99], [1.085, 4.947, 12.116], [6.938, 2.485, 11.122], [7.038, 2.917, 6.078], [7.851, 9.634, 9.919], [1.665, 5.462, 7.182], [6.675, 10.449, 11.966], [0.728, 6.19, 22.436], [9.59, 2.646, 18.642], [2.978, 4.523, 18.238], [8.368, 7.931, 20.427], [5.648, 0.936, 20.622], [9.616, 2.507, 15.253], [8.413, 2.68, 22.381], [4.276, 9.57, 18.617], [0.723, 2.69, 22.441], [5.3, 9.838, 16.761], [2.862, 8.009, 18.354], [0.654, 6.304, 16.545], [5.675, 6.343, 17.011], [0.721, 9.693, 22.442], [7.121, 4.431, 22.009], [8.34, 7.712, 18.298], [4.083, 1.027, 16.888], [9.624, 7.817, 16.784], [9.592, 4.76, 16.534], [9.544, 6.111, 18.813], [8.368, 4.429, 20.423], [8.413, 9.676, 22.387], [5.648, 4.436, 20.619], [1.87, 7.941, 22.013], [0.398, 0.938, 20.625], [2.715, 1.024, 18.342], [3.118, 7.947, 20.426], [4.241, 2.726, 18.817], [9.091, 0.371, 16.581], [8.368, 0.928, 20.429], [5.648, 7.939, 20.621], [7.002, 2.75, 18.8], [5.56, 2.615, 17.279], [0.396, 7.941, 20.626], [4.532, 2.686, 20.908], [7.119, 7.931, 22.012], [1.9, 2.539, 11.697], [7.092, 5.973, 18.328], [1.868, 0.941, 22.016], [8.418, 6.175, 22.382], [9.784, 2.685, 20.91], [4.624, 4.539, 16.953], [5.972, 2.684, 22.436], [3.164, 9.692, 22.386], [1.904, 6.509, 14.972], [1.644, 9.735, 18.679], [8.376, 4.329, 18.307], [0.261, 9.659, 17.081], [0.85, 2.81, 16.25], [6.548, 0.692, 17.437], [1.803, 2.842, 18.266], [8.289, 1.109, 18.342], [3.119, 4.439, 20.423], [3.169, 6.191, 22.377], [3.166, 2.694, 22.384], [9.786, 6.185, 20.91], [4.116, 7.755, 16.394], [1.291, 0.93, 16.821], [1.76, 6.22, 18.296], [9.782, 9.688, 20.913], [7.117, 0.931, 22.013], [4.291, 6.366, 18.741], [5.975, 6.184, 22.433], [4.536, 6.188, 20.904], [1.825, 4.524, 16.476], [0.398, 4.436, 20.625], [9.293, 9.66, 18.752], [1.617, 8.187, 16.752], [1.873, 4.438, 22.011], [4.531, 9.688, 20.911], [5.971, 9.684, 22.439], [3.119, 0.945, 20.429], [0.938, 8.37, 12.864], [5.677, 10.531, 14.892], [5.031, 1.722, 12.798], [9.054, 0.724, 14.417], [1.711, 2.567, 14.4], [7.356, 1.92, 14.018], [8.168, 4.432, 14.92], [4.148, 4.462, 13.714], [7.479, 5.172, 10.805], [5.731, 6.012, 10.948], [9.121, 4.02, 12.182], [6.597, 8.307, 17.321]]}, "run_times": ["melt and quench of 2 cells with the learned potential PET-MAD, 64 runs (156 atoms): 1,996 to 5,693 s each on 4 vCPUs (AMD EPYC, Intel Xeon).", "r²SCAN relaxation, 128 runs (156 atoms): 351 to 2,498 s each on 16 vCPUs (AMD EPYC, Intel Xeon).", "HSE06 single point, 4 runs (156 atoms): 860 to 1,402 s each on 16 vCPUs (AMD EPYC, Intel Xeon)."]}